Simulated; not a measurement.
{"formula": "K3Mo2O7Br", "space_group": "P6_3/mmc", "property": "lattice thermal conductivity", "of": {"temperature_K": 300}, "method": {"name": "the phonons' Boltzmann equation with three-phonon, four-phonon and isotope scattering, and wave-like tunnelling between branches, on forces from r²SCAN", "program": "The DFT code, phono3py 4.13 and FourPhonon 1.3, with our own scripts for the force constants", "known_error": "In our tests near 300 K, some in PBEsol, crystals that were too anharmonic for this method or had imaginary modes came out at 0.3 to 4 times the measured value."}, "notes": ["The crystal is taken as perfectly ordered, and any mixing of its elements on one kind of site, as in a solid solution, would usually lower the conductivity, and greatly if their masses differ widely.", "An element's sites are numbered in the order in which the structure lists them.", "Wavevectors q are in the reciprocal axes of the conventional cell.", "The remaining notes are on the crystal's structure and ground state.", "In a wide-gap oxide of Ti, V, Nb, Ta, Mo or W, the gap in r²SCAN is typically 0 to 15% below the measured edge of absorption, by our tests."], "caution": "Some of these results are doubtful; see the notes after them.", "structure": {"cell": {"a": 5.997, "c": 15.626}, "sites": [["K", "2c", "1/3", "2/3", 0.25], ["K", "4f", "1/3", "2/3", 0.5409], ["Mo", "4e", 0, 0, 0.13], ["O", "2b", 0, 0, 0.25], ["O", "12k", 0.157, 0.314, 0.0917], ["Br", "2d", "1/3", "2/3", 0.75]], "relaxed_in": "r²SCAN", "starting_structure": "a calculated one from the Materials Project"}, "values": {"conductivity_W_per_m_K": null}, "ground_state": {"method": "r²SCAN", "program": "dft", "energy_above_hull_meV_per_atom": 12, "magnetic_order": "none"}, "notes_on_the_results": {"notes": ["The conductivity isn't settled, since at 300 K the calculated widths of its phonons are on average 34.0% of their frequencies, counting none as over 100%, and we trust this perturbation theory only up to 8%. Without four-phonon scattering, whose calculated rates are unsure once they are so high, the mean width would be 9.1%. The fitted force constants give no imaginary phonon.", "The solution itself came to 0.53 W/(m K), as a mean over directions. That and the figures below may be far off, and count as no values. In our tests, crystals that were too anharmonic mostly came out at 0.4 to 0.9 times their measured conductivities, but CuI at 4 times. The force constants were fitted to the forces in 46 randomly displaced supercells, with Born charges found by perturbation theory with r²SCAN.", "By direction, the solution came to 0.52 W/(m K) in the plane of a and b, and 0.57 along c.", "The heat capacity is 1.80 MJ/(m³ K). In displacements as large as classical thermal motion's, the cubic forces are 16% of the harmonic ones. The strongest bonds set that figure, which says little of a loosely held atom. Over all the modes, most of which carry little heat, the phonons' widths are on average 34.0% of their frequencies, and would be 9.1% without four-phonon scattering. Four-phonon collisions make 55% of the scattering of those that carry the heat.", "Half of the heat is carried by phonons below 55 cm⁻¹, and nine tenths below 330, in a spectrum that reaches 972 and whose widest gap runs from 416 to 817. Half is carried by free paths of over 0.81 nm, in modes that hold 2.5% of the heat capacity. Half is carried by phonons that are faster than 1.7 km/s, and half by those that live longer than 0.47 ps. These medians follow whichever modes still carry the heat, so more scattering can raise them.", "By frequency, in steps of 50 cm⁻¹ from zero, the shares of the heat are 48, 19, 7, 1, 3, 1, 15, 2 and 1%, with 5% above 450. By branch, counted from the lowest at each wavevector, the first 6 carry 8, 19, 13, 3, 2 and 3%, and the other 72 together 51%.", "These are the 8 modes with the largest shares of the heat on this mesh of 243 wavevectors, each with its number of equivalent wavevectors, its frequency, speed and lifetime, and their joint share: branch 2 at q = (1/9, 0, 0), ×6, 13 cm⁻¹, 1.7 km/s, 8.8 ps, 6.9%; branch 3 at q = (1/9, 0, 0), ×6, 24 cm⁻¹, 3.2 km/s, 2.4 ps, 6.3%; branch 2 at q = (1/9, 0, 1/3), ×12, 23 cm⁻¹, 2.2 km/s, 2.4 ps, 5.5%; branch 3 at q = (2/9, 0, 1/3), ×12, 34 cm⁻¹, 2.0 km/s, 1.3 ps, 1.9%; branch 2 at q = (0, 0, 1/3), ×2, 12 cm⁻¹, 1.7 km/s, 6.6 ps, 1.9%; branch 1 at q = (0, 0, 1/3), ×2, 12 cm⁻¹, 1.7 km/s, 6.6 ps, 1.9%; branch 1 at q = (1/9, 0, 1/3), ×12, 17 cm⁻¹, 1.5 km/s, 1.8 ps, 1.9%; branch 4 at q = (1/9, 0, 1/3), ×12, 31 cm⁻¹, 2.0 km/s, 1.3 ps, 1.6%. The modes nearest Γ also stand for the longer waves that the mesh misses, so their shares, and those of the lowest frequencies, depend on the mesh. The four-phonon rates are sampled at random, so the lifetime and share of a mode that is scattered mostly that way can be far off.", "It would be 67% higher without four-phonon scattering, the same with one isotope of each element, and the same by relaxation times, which treat every collision as resisting the flow. Tunnelling between modes gives 73% of it, or 0.39 W/(m K), which is left out of the shares of the heat above. Our own correction for the longest sound waves, which phono3py's mesh samples poorly, gives 3% of the conductivity. In grains of 100 nm, whose walls scatter every phonon, it is 0.53 W/(m K), or 100% as much. That includes 0.39 W/(m K) of tunnelling, which was calculated again with the walls' scattering added to the modes' widths. Of the heat in those grains, tunnelling aside, half is carried below 58 cm⁻¹ and nine tenths below 331, and the lowest three branches carry 38%. With tunnelling, the conductivity within such a grain is 0.51 W/(m K) along a, 0.51 along b and 0.57 along c. Tunnelling isn't calculated again for the mean values without four-phonon scattering and with one isotope of each element, but is held at 0.39 W/(m K).", "By the fitted force constants, the lowest optical mode at Γ is 34 cm⁻¹, moving the atoms mostly perpendicular to c, with 53% of its kinetic energy on Br, 20% on Mo and 18% on O; and the lowest mode of the waves that double the cell, at M, is 15 cm⁻¹, moving the atoms mostly perpendicular to c, with 45% of its kinetic energy on Br, 35% on O (28% on O2) and 14% on K (14% on K1). Under 40 cm⁻¹ the fit can be off by tens of cm⁻¹, and can hide a weak instability. A mode can be low because its atoms are heavy, so these shares needn't show which atom is held most loosely.", "At 300 K its phonons are strongly damped. Heat then also shifts their frequencies, which is left out, and can change the value by a third or more. The widths and the four-phonon share may be too high, and the conductivity too low, since the crystal has stiff bonds, with phonons up to 972 cm⁻¹, and where such bonds swing, as in a molecular ion, this method can overstate four-phonon scattering.", "A separate calculation of its harmonic spectrum, by frozen waves, found no imaginary mode at its own wavevectors."]}, "run_times": {"this_property": ["Drawing of randomly displaced supercells: 2 s on 4 vCPUs (AMD EPYC).", "r²SCAN single point, 44 runs: from 10 s (78 atoms, 4 k-points) to 32 s (130 atoms, 4 k-points) on 16 vCPUs, summing to 12 min.", "r²SCAN single point, 6 runs (78 atoms, 2 k-points): 25 to 29 s each on 4 vCPUs (AMD EPYC), summing to 2.6 min.", "r²SCAN DFPT permittivity and Born charges with their ground state (26 atoms, 32 k-points, further k-points of its own for the field's response): 20 s on 16 vCPUs (AMD EPYC).", "phono3py and FourPhonon, phonon Boltzmann transport with three-phonon scattering and randomly sampled four-phonon processes, after a fit of force constants to given forces (26 atoms, 243 three-phonon q-points): 2.7 min on 16 vCPUs (Intel Xeon).", "Together these used 4.1 vCPU-hours."]}}